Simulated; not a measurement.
{"formula": "Ge", "space_group": "P6_3/mmc", "property": "band gap", "method": {"name": "HSE06, without phonons or spin–orbit coupling, but for the values that name the coupling", "program": "dft"}, "notes": ["The change that spin–orbit coupling makes to the gap is from HSE06 made self-consistent with it.", "In our tests on 16 gaps under 4 eV, HSE06 with the coupling was 0.2 eV narrower than measured on average, and it can be 1 eV narrower in an ionic crystal."], "caution": "The crystal's structure or ground state is in some doubt; see the notes after the results.", "values": {"band_gap_eV": 0.39, "gap_type": "direct", "valence_top_at": "Γ", "conduction_bottom_at": "Γ", "least_direct_gap_eV": 0.39, "band_gap_with_spin_orbit_eV": 0.28, "least_direct_gap_with_spin_orbit_eV": 0.28}, "structure": {"cell": {"a": 3.996, "c": 6.603}, "sites": [["Ge", "4f", "1/3", "2/3", 0.063]], "relaxed_in": "r²SCAN", "starting_structure": "a calculated one from the Materials Project"}, "ground_state": {"method": "r²SCAN", "program": "dft", "energy_above_hull_meV_per_atom": 16, "band_gap_eV": 0.1, "magnetic_order": "none"}, "notes_on_the_results": {"notes": ["The remaining notes are on the crystal's structure and ground state.", "Another structure of this formula, a measured one (COD 9011999) in space group Fd-3m, lies 15 meV per atom below the crystal."], "on_the_method": {"known_error": "In our tests on 27 semiconductors to which it gave under 1 eV, HSE06 missed the measured gap by 0.2 eV on average."}}, "run_times": {"this_property": ["HSE06 single point with band energies, 3 runs (4 atoms, 196 k-points): from 17 s to 22 s (both of those: bands at 3 k-points) on 16 vCPUs, summing to 57 s.", "r²SCAN+SOC single point with band energies (4 atoms, 405 k-points, with a search for the band edges): 17 s on 16 vCPUs (AMD EPYC).", "HSE06+SOC single point (4 atoms, 196 k-points): 57 s on 16 vCPUs (Intel Xeon).", "HSE06+SOC single point with band energies, 2 runs (4 atoms, 196 k-points, bands at 3 k-points): 2.0 to 2.3 min each on 16 vCPUs.", "Together these used 1.7 vCPU-hours."]}}